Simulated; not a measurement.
{"title": "SiHCl₃(g) → SiHCl₂* + Cl*, at an atom of a step's edge and a top atom bonded to it (bare Si and bare C) on otherwise H-covered 4H-SiC(000-1) with bilayer steps", "sort": "dissociative adsorption", "process": "epitaxy on 4H-SiC from the vapour, or its doping, pretreatment or contamination", "equation": "SiHCl₃(g) → SiHCl₂* + Cl*", "surface": "H-covered 4H-SiC(000-1) with bilayer steps: the face that ends in C, with a strip of the top bilayer, four zigzag chains wide, that runs along ⟨11-20⟩ and repeats every eight. The slab is two atomic layers thinner between the strips. The site is at the edge that ends in atoms with one dangling bond each. At the other edge, a top atom of Si is bonded to the lower terrace, and one of C bears two H. The terraces are far narrower than an off-axis wafer's, and only one of the polytype's two sorts of bilayer is on top. Each dangling bond bears H, except at the reacting site. The site is an atom of a step's edge and a top atom bonded to it (Si and C), which are bare. What it costs to uncover a site isn't counted. In the equation, * marks a group on the surface.", "molecules": ["trichlorosilane"], "series": [{"series": "dissociative adsorption, as the site changes (reaction: SiHCl₃(g) → SiHCl₂* + Cl*; crystal: 4H-SiC; face: (000-1) with bilayer steps; cover of the other sites: H)", "what_changes": "the site", "here": "at an atom of a step's edge and a top atom bonded to it (bare Si and bare C)"}, {"series": "dissociative adsorption, as the reaction changes (crystal: 4H-SiC; face: (000-1) with bilayer steps; cover of the other sites: H; at an atom of a step's edge and a top atom bonded to it (bare Si and bare C))", "what_changes": "the reaction", "here": "SiHCl₃(g) → SiHCl₂* + Cl*"}, {"series": "dissociative adsorption, as the face changes (reaction: SiHCl₃(g) → SiHCl₂* + Cl*; crystal: 4H-SiC; cover of the other sites: H; site: an atom of a step's edge and a top atom bonded to it)", "what_changes": "the face", "here": "(000-1) with bilayer steps, at an atom of a step's edge and a top atom bonded to it (bare Si and bare C)"}], "method": {"slab": "The slab has 6 atomic layers, and was built at the bulk's r²SCAN+rVV10 lattice constants. Its lowest two layers are held, as is the underside's ending of H. The top's reconstruction and cover were chosen, and weren't tested against others. For this record DFT relaxed all but the 96 held atoms of the slab's 230 (Si₈₀C₈₀H₇₀), in a periodic cell of 12.30 by 21.30 Å at 90° (2.62 nm²) that is 25 Å high.", "dft": "Plane-wave PAW DFT in our DFT code, with a cutoff of 510 eV (around which the plane waves fade out), the single k-point (0.25, 0.25), Gaussian smearing of 0.02 eV and a dipole correction. Each gas is one molecule in a box, at the same cutoff. Structures were converged on r²SCAN+rVV10's own forces, to 0.03 eV/Å unless a doubt says otherwise, by our optimiser, in which a learned potential only chooses the next point. Each energy is then a single point with a search for lower electronic states, magnetic ones included. The values in HSE06-D3(BJ), rev-vdW-DF2, RPBE and ωB97M-V are such single points on r²SCAN+rVV10's structures, and not those methods' own minima or saddles. RPBE has no dispersion term, so can put a state that dispersion binds, as it does a large adsorbed molecule, far too high. The values on a finer k-mesh are single points on the same structures. VASP 6.6.1 repeated r²SCAN+rVV10's single points, with its own PAW datasets and a cutoff of 600 eV.", "search": "Paths were searched with the potential PET-MAD (PET-MAD-S 1.6, learned from r²SCAN without spin), with D3(BJ) added. From 2 choices of reacting atoms it relaxed 96 poses with the bonds half made, tried to climb from 4 of them to saddles, and drove the bonds from 10 other starts, and found 6 paths, repeats included. The choices were of these sorts: SiHCl₂ goes to the Si atom and Cl to the C atom; SiHCl₂ goes to the C atom and Cl to the Si atom. One of the lowest paths was then tried in DFT. Each saddle has a negative curvature in DFT, and was followed down on both sides. A lower path, or another reaction altogether, may exist. Any barrier between the gas and the path's start wasn't searched for in DFT.", "zero_point_terms": "They are harmonic, from the vibrations of 15 atoms at and around the reacting bonds, with all the others held. Each is for r²SCAN+rVV10's own states, and needn't suit a method whose value is between others.", "warnings": "The optimiser's points go through the program's interface for dynamics, which can warn of a trajectory's energy whenever the search jumps to an unrelated structure. A real change of electronic state at a given structure shows against its single point, and is then listed as a doubt."}, "known_errors": ["This sort of step missed our check against measurements. Against 3 measured activation energies of hydrides' and HCl's sticking on Si(001) and Ge(001), with zero-point terms added and the lowest of our mechanisms for each, r²SCAN+rVV10 was off by 0.33 eV on average (98% of their mean size), and too low in each. On the same structures the error was 0.26 eV (77%) in HSE06-D3(BJ), 0.21 eV (62%) in rev-vdW-DF2, 0.19 eV (57%) in RPBE. An apparent activation energy of sticking is only a rough measure of the saddle's energy from the gas.", "In 94 random steps of this kind, a second search with two to four times the tries found a path more than 0.1 eV lower, or one with no barrier, in 6, where barriers averaged 1.0 eV. Six slower ones hadn't ended, and neither search can find a mechanism that wasn't among its routes.", "On our structures, mostly of non-metals, VASP's single points repeated 133 of r²SCAN+rVV10's barriers to 0.008 eV on average (1% of their mean size), and 159 reaction energies to 0.012 eV (1%). A finer k-mesh moved such values by under 0.01 eV on average (under 1%), and by 0.17 eV at most.", "Energies are electronic ones, extrapolated to no smearing, with no zero-point, thermal or entropy terms and no spin–orbit coupling. They hold for this slab and coverage, and the slab's size wasn't varied for this case."], "reacting_bonds": {"site_and_mechanism": "SiHCl₂ goes to the C atom and Cl to the Si atom", "bonds_to_form": ["Si231–C2", "Cl232–Si19"], "bonds_to_break": ["Si231–Cl232"]}, "outcome": "One saddle was found on the path.", "values": [{"quantity": "barrier", "definition": "The energy of the saddle less that of the path's start.", "eV": {"r²SCAN+rVV10": 0.01, "HSE06-D3(BJ)": -0.02, "rev-vdW-DF2": 0.01, "RPBE": 0.11, "ωB97M-V": 0.0, "r²SCAN+rVV10 on a finer k-mesh": 0.01, "r²SCAN+rVV10 in VASP": 0.02}, "agreement": "The slab's 4 methods with dispersion lie on both sides of zero, and span 0.03 eV.", "zero_point_term_to_add_eV": {"r²SCAN+rVV10": 0.0}}, {"quantity": "saddle's energy from the gas", "definition": "The energy of the saddle less that of the reactants apart. It's negative where the saddle lies below the gas's level.", "eV": {"r²SCAN+rVV10": -0.46, "HSE06-D3(BJ)": -0.68, "rev-vdW-DF2": -0.44, "RPBE": 0.33, "ωB97M-V": -0.6, "r²SCAN+rVV10 on a finer k-mesh": -0.46, "r²SCAN+rVV10 in VASP": -0.47}, "agreement": "The slab's 4 methods with dispersion agree on the sign, and span 0.24 eV, or 52% of r²SCAN+rVV10's value. RPBE, without dispersion, has the opposite sign to r²SCAN+rVV10.", "zero_point_term_to_add_eV": {"r²SCAN+rVV10": 0.01}}, {"quantity": "reverse barrier", "definition": "The energy of the saddle less that of the path's end.", "eV": {"r²SCAN+rVV10": 2.92, "HSE06-D3(BJ)": 3.03, "rev-vdW-DF2": 2.77, "RPBE": 2.41, "ωB97M-V": 3.01, "r²SCAN+rVV10 on a finer k-mesh": 2.92, "r²SCAN+rVV10 in VASP": 2.93}, "agreement": "The slab's 4 methods with dispersion span 0.26 eV, or 9% of r²SCAN+rVV10's value.", "zero_point_term_to_add_eV": {"r²SCAN+rVV10": -0.05}}, {"quantity": "largest rise", "definition": "Each method's own largest rise from one state to a later one, between the reactants and the products, among the states that it calculated. In r²SCAN+rVV10 it's from the path's start to the saddle.", "eV": {"r²SCAN+rVV10": 0.01, "HSE06-D3(BJ)": 0.0, "rev-vdW-DF2": 0.01, "RPBE": 0.33, "ωB97M-V": 0.0, "r²SCAN+rVV10 on a finer k-mesh": 0.01, "r²SCAN+rVV10 in VASP": 0.02}, "agreement": "The slab's 4 methods with dispersion span 0.01 eV.", "zero_point_term_to_add_eV": {"r²SCAN+rVV10": 0.0}}, {"quantity": "adsorption energy", "definition": "The energy of the path's start less that of the reactants apart. It's negative where the gas binds, before it reacts. Only places near the reacting sites were searched.", "eV": {"r²SCAN+rVV10": -0.48, "HSE06-D3(BJ)": -0.65, "rev-vdW-DF2": -0.45, "RPBE": 0.23, "ωB97M-V": -0.6, "r²SCAN+rVV10 on a finer k-mesh": -0.48, "r²SCAN+rVV10 in VASP": -0.49}, "agreement": "The slab's 4 methods with dispersion agree on the sign, and span 0.20 eV, or 42% of r²SCAN+rVV10's value. RPBE, without dispersion, has the opposite sign to r²SCAN+rVV10.", "zero_point_term_to_add_eV": {"r²SCAN+rVV10": 0.01}}, {"quantity": "reaction energy", "definition": "The energy of the path's end less that of the reactants apart. It's negative where the step releases energy. The product is the minimum in which this path ends, and may not be the lowest.", "eV": {"r²SCAN+rVV10": -3.38, "HSE06-D3(BJ)": -3.7, "rev-vdW-DF2": -3.21, "RPBE": -2.07, "ωB97M-V": -3.62, "r²SCAN+rVV10 on a finer k-mesh": -3.38, "r²SCAN+rVV10 in VASP": -3.4}, "agreement": "The slab's 4 methods with dispersion agree on the sign, and span 0.49 eV, or 14% of r²SCAN+rVV10's value. RPBE, without dispersion, has the same sign as r²SCAN+rVV10.", "zero_point_term_to_add_eV": {"r²SCAN+rVV10": 0.06}}], "rate_constants": {"about": "log₁₀ of rates in s⁻¹ over one saddle at one site, by harmonic transition-state theory. Each takes its method's energies, and r²SCAN+rVV10's quantum vibrations of the atoms that the zero-point terms cover, with those under 50 cm⁻¹ raised to that. The spread is that of the methods with dispersion. It isn't the whole error, since tunnelling, other paths, anharmonic motion and the other atoms' entropy are left out. None is given where a barrier is too low for the theory, or from a molecule that the method binds by under 3kT. They haven't been checked against measurements, and aren't rates of growth or etching.", "tables": [{"of": "From the gas over the saddle. It's for a free site and an ideal gas at 1 Torr, and holds while adsorbed molecules mostly desorb again. None is given where they would mostly fill the site.", "rates": [{"celsius": 1100, "log10_per_second": {"r²SCAN+rVV10": 2.7, "HSE06-D3(BJ)": 3.4, "rev-vdW-DF2": 2.6, "RPBE": -0.3, "ωB97M-V": 3.2}, "spread_in_decades": 0.8}, {"celsius": 1350, "log10_per_second": {"r²SCAN+rVV10": 2.5, "HSE06-D3(BJ)": 3.2, "rev-vdW-DF2": 2.5, "RPBE": 0.1, "ωB97M-V": 3.0}, "spread_in_decades": 0.7}, {"celsius": 1600, "log10_per_second": {"r²SCAN+rVV10": 2.5, "HSE06-D3(BJ)": 3.0, "rev-vdW-DF2": 2.4, "RPBE": 0.3, "ωB97M-V": 2.8}, "spread_in_decades": 0.6}]}, {"of": "Backwards from the path's end over the saddle.", "rates": [{"celsius": 1100, "log10_per_second": {"r²SCAN+rVV10": 2.9, "HSE06-D3(BJ)": 2.5, "rev-vdW-DF2": 3.4, "RPBE": 4.8, "ωB97M-V": 2.5}, "spread_in_decades": 0.9}, {"celsius": 1350, "log10_per_second": {"r²SCAN+rVV10": 4.5, "HSE06-D3(BJ)": 4.2, "rev-vdW-DF2": 5.0, "RPBE": 6.1, "ωB97M-V": 4.2}, "spread_in_decades": 0.8}, {"celsius": 1600, "log10_per_second": {"r²SCAN+rVV10": 5.7, "HSE06-D3(BJ)": 5.4, "rev-vdW-DF2": 6.1, "RPBE": 7.1, "ωB97M-V": 5.5}, "spread_in_decades": 0.7}]}]}, "notes": ["In the potential, 1 of the 6 paths that were found reached the product with no saddle."], "states": {"about": "All of these are r²SCAN+rVV10's, unless a key names another method. An atom's number is its place in the cell, and a bonded neighbour is any atom within about 1.3 times the sum of the covalent radii, which at a saddle can be a mere contact. Energies count from the surface before the step, with any arriving gas far away. An imaginary wavenumber is from DFT's curvature along a direction that the optimiser's model gave, so its size is a lower limit. Stiff vibrations are the harmonic ones above 1300 cm⁻¹, of the atoms around the reacting bonds alone. A slab's gap and edges are those of the whole thin slab at its k-points, surface states and underside included, so they aren't the material's own. Those points omit Γ, so they can overstate even the slab's gap, and serve only to compare states. Where a molecule has no bound empty level, its LUMO is a state of its box. The dipole is the whole cell's, and is positive where its positive end is on top.", "in_order": [{"state": "the surface before the step", "is": "a minimum", "stiff_vibrations_per_cm": [2124, 3048], "bonded_neighbours_Å": {"C2": "Si19 1.74, Si18 1.82, Si22 1.85", "Si19": "C2 1.74, C3 1.83, C47 1.83"}, "bader_charges_e": {"C2": -2.78, "Si19": 2.72}, "gap_eV": {"r²SCAN+rVV10": 2.13, "HSE06-D3(BJ)": 2.8}, "band_edges_from_the_vacuum_eV": {"r²SCAN+rVV10": {"highest_filled": -4.41, "lowest_empty": -2.27}, "HSE06-D3(BJ)": {"highest_filled": -4.8, "lowest_empty": -2.0}}, "dipole_e_Å": 2.28}, {"state": "the arriving gas", "is": "a molecule of SiHCl₃", "lengths_Å": {"Si231–Cl232": 2.03}, "stiff_vibrations_per_cm": [2303], "bonded_neighbours_Å": {"Si231": "H235 1.47, Cl234 2.03, Cl232 2.03, Cl233 2.03", "Cl232": "Si231 2.03"}, "bader_charges_e": {"Si231": 2.97, "Cl232": -0.77}, "homo_lumo_gap_eV": {"r²SCAN+rVV10": 7.45, "HSE06-D3(BJ)": 8.21}}, {"state": "the path's start", "is": "a minimum", "energy_eV": -0.48, "lengths_Å": {"Si231–C2": 3.35, "Cl232–Si19": 3.0, "Si231–Cl232": 2.07}, "stiff_vibrations_per_cm": [2133, 2348, 3039], "bonded_neighbours_Å": {"C2": "Si19 1.74, Si18 1.83, Si22 1.85", "Si19": "C2 1.74, C3 1.83, C47 1.83", "Si231": "H235 1.46, Cl233 2.02, Cl234 2.04, Cl232 2.07", "Cl232": "Si231 2.07"}, "bader_charges_e": {"C2": -2.78, "Si19": 2.75, "Si231": 2.95, "Cl232": -0.77, "sum over the atoms from the gas": -0.03}, "gap_eV": {"r²SCAN+rVV10": 2.47, "HSE06-D3(BJ)": 3.11}, "dipole_e_Å": 2.22}, {"state": "the saddle", "is": "a saddle", "energy_eV": -0.46, "lengths_Å": {"Si231–C2": 3.0, "Cl232–Si19": 2.73, "Si231–Cl232": 2.1}, "angles_deg": {"Cl232–Si231–C2": 77, "Si231–Cl232–Si19": 89}, "imaginary_wavenumber_per_cm": 55, "stiff_vibrations_per_cm": [2133, 2354, 3036], "bonded_neighbours_Å": {"C2": "Si19 1.75, Si18 1.83, Si22 1.86", "Si19": "C2 1.75, C3 1.83, C47 1.83", "Si231": "H235 1.46, Cl233 2.02, Cl234 2.06, Cl232 2.10", "Cl232": "Si231 2.10"}, "bader_charges_e": {"C2": -2.77, "Si19": 2.77, "Si231": 2.92, "Cl232": -0.76, "sum over the atoms from the gas": -0.05}, "gap_eV": {"r²SCAN+rVV10": 2.7, "HSE06-D3(BJ)": 3.34}, "dipole_e_Å": 2.12}, {"state": "the path's end", "is": "a minimum", "energy_eV": -3.38, "lengths_Å": {"Si231–C2": 1.85, "Cl232–Si19": 2.11, "Si231–Cl232": 3.59}, "stiff_vibrations_per_cm": [2198, 2256, 3052], "bonded_neighbours_Å": {"C2": "Si231 1.85, Si19 1.88, Si18 1.91, Si22 1.92", "Si19": "C3 1.84, C2 1.88, C47 1.88, Cl232 2.11", "Si231": "H235 1.47, C2 1.85, Cl233 2.06, Cl234 2.07", "Cl232": "Si19 2.11"}, "bader_charges_e": {"C2": -2.87, "Si19": 2.91, "Si231": 2.92, "Cl232": -0.79, "sum over the atoms from the gas": -0.14}, "gap_eV": {"r²SCAN+rVV10": 3.29, "HSE06-D3(BJ)": 3.89}, "dipole_e_Å": 1.91}]}, "structures": {"about": "Positions in Å of the reacting groups and the atoms that hold them, with the vacuum along +z. The slab is periodic in its plane, so two bonded atoms may be printed a cell apart. The minima and saddles are r²SCAN+rVV10's.", "the path's start": "C2 4.60 9.72 13.16; C3 7.69 9.73 13.12; Si18 3.11 8.89 12.52; Si19 6.09 9.17 12.43; Si22 4.61 11.48 12.57; C47 6.16 8.87 10.63; Si231 5.45 7.81 15.77; Cl232 6.02 6.70 14.13; Cl233 3.44 7.75 16.02; Cl234 6.29 6.85 17.37; H235 5.98 9.16 15.70", "the saddle": "C2 4.60 9.72 13.17; C3 7.69 9.73 13.11; Si18 3.11 8.89 12.52; Si19 6.09 9.15 12.44; Si22 4.60 11.48 12.57; C47 6.16 8.87 10.63; Si231 5.37 8.16 15.62; Cl232 6.01 6.93 14.04; Cl233 3.38 8.06 15.94; Cl234 6.21 7.17 17.22; H235 5.97 9.48 15.62", "the path's end": "C2 4.60 9.73 13.21; C3 7.70 9.75 13.11; Si18 3.06 8.86 12.50; Si19 6.16 8.91 12.56; Si22 4.61 11.53 12.53; C47 6.14 8.86 10.68; Si231 4.38 9.76 15.05; Cl232 6.18 7.04 13.54; Cl233 3.63 8.02 15.84; Cl234 6.09 10.19 16.14; H235 3.43 10.79 15.49"}, "run_times": ["relaxations with the learned potential PET-MAD and D3(BJ) (230 atoms): 66 s on 8 vCPUs (AMD EPYC).", "search for the step's paths with the learned potential PET-MAD and D3(BJ) (235 atoms): 4,889 s on 16 vCPUs (AMD EPYC).", "r²SCAN+rVV10 relaxation in our DFT code, with the learned potential PET-MAD choosing the steps, 4 runs (230 to 235 atoms): 118 to 285 s each on 16 vCPUs (AMD EPYC, Intel Xeon).", "r²SCAN+rVV10 single point in our DFT code, with a search for lower electronic states, 7 runs (230 to 235 atoms): 183 to 243 s each on 16 vCPUs (AMD EPYC, Intel Xeon).", "r²SCAN+rVV10 relaxation of a molecule in our DFT code, with the learned potential PET-MAD choosing the steps (5 atoms): 15 s on 8 vCPUs (AMD EPYC).", "r²SCAN+rVV10 single point of a molecule in our DFT code, with a search for lower electronic states, 2 runs (5 atoms): 18 to 27 s each on 8 vCPUs (AMD EPYC).", "r²SCAN+rVV10 search for saddles and their ends in our DFT code, with the learned potential PET-MAD choosing the steps (235 atoms): 1,053 s on 16 vCPUs (AMD EPYC).", "rev-vdW-DF2 single point of a molecule in our DFT code, with a search for lower electronic states (5 atoms): 12 s on 8 vCPUs (AMD EPYC).", "RPBE single point of a molecule in our DFT code, with a search for lower electronic states (5 atoms): 7 s on 8 vCPUs (AMD EPYC).", "HSE06-D3(BJ) single point of a molecule in our DFT code, with a search for lower electronic states (5 atoms): 16 s on 8 vCPUs (AMD EPYC).", "ωB97M-V single point of a molecule in our DFT code, with a search for lower electronic states (5 atoms): 86 s on 8 vCPUs (AMD EPYC).", "rev-vdW-DF2 single point in our DFT code, with a search for lower electronic states (230 atoms): 135 s on 16 vCPUs (AMD EPYC).", "RPBE single point in our DFT code, with a search for lower electronic states (230 atoms): 126 s on 16 vCPUs (Intel Xeon).", "HSE06-D3(BJ) single point in our DFT code, with a search for lower electronic states (230 atoms): 30 s on one H200.", "ωB97M-V single point in our DFT code, with a search for lower electronic states (230 atoms): 111 s on one H200.", "r²SCAN+rVV10 single point in our DFT code, with a search for lower electronic states (230 atoms): 328 s on 32 vCPUs (AMD EPYC).", "rev-vdW-DF2 single points on 3 structures in our DFT code, with a search for lower electronic states (235 atoms): 409 s on 16 vCPUs (AMD EPYC).", "RPBE single points on 3 structures in our DFT code, with a search for lower electronic states (235 atoms): 360 s on 16 vCPUs (AMD EPYC).", "HSE06-D3(BJ) single points on 3 structures in our DFT code, with a search for lower electronic states (235 atoms): 72 s on one H200.", "ωB97M-V single points on 3 structures in our DFT code, with a search for lower electronic states (235 atoms): 276 s on one H200.", "r²SCAN+rVV10 single points on 3 structures in our DFT code, with a search for lower electronic states (235 atoms): 1,666 s on 32 vCPUs (AMD EPYC).", "r²SCAN+rVV10 force constants by finite differences in our DFT code, 4 runs (230 to 235 atoms): 950 to 2,603 s each on 16 vCPUs (AMD EPYC).", "r²SCAN+rVV10 force constants by finite differences in our DFT code (5 atoms): 65 s on 8 vCPUs (AMD EPYC)."]}